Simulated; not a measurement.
{"formula": "Li2GeO3", "space_group": "Cmc2_1", "property": "the elastic constants, and the bulk, shear and Young's moduli", "method": {"name": "small strains, starting from the crystal as relaxed in r²SCAN+D4", "program": "our DFT code", "run_in": "r²SCAN+D4", "as_run": ["Our DFT code strained the relaxed crystal, in r²SCAN+D4."], "in_general": "The cell is strained slightly along each independent direction, its atoms are relaxed, and the elastic constants are read from the stresses, in the ground state's own method and magnetic order. The moduli are Hill's means for a dense polycrystal at 0 K. They say how a perfect crystal gives at first, and nothing of when it yields or breaks. Our DFT code, VASP or ABINIT gives the forces and stresses, and our own scripts fit the constants to them. Outside our DFT code they also relax the atoms, and they correct VASP's stress for its cutoff."}, "notes": ["Our DFT code strained the relaxed crystal, in r²SCAN+D4."], "structure": {"cell": {"a": 9.551, "b": 5.427, "c": 4.836}, "sites": [["Li", "8b", 0.1754, 0.1585, 0], ["Ge", "4a", 0, 0.3204, 0.4919], ["O", "4a", 0, 0.3645, 0.8638], ["O", "8b", 0.1536, 0.1808, 0.3973]], "relaxed_in": "r²SCAN+D4", "starting_structure": "a measured one from the Crystallography Open Database"}, "values": {"bulk_modulus_in_GPa": 78, "shear_modulus_in_GPa": 45, "Young's_modulus_in_GPa": 114}, "notes_on_the_results": {"notes": ["Elastic constants in GPa (atoms relaxed under strains of about 1%, x along a and y in the plane of a and b): C₁₁ = 137, C₁₂ = 48.7, C₁₃ = 50.6, C₂₂ = 126, C₂₃ = 47.3, C₃₃ = 143, C₄₄ = 56.4, C₅₅ = 47.2, C₆₆ = 38.1.", "A polycrystal, by Hill's mean: bulk modulus 77.6 GPa, shear modulus 45.2 GPa, Young's modulus 114 GPa, Poisson's ratio 0.26.", "A scan of these strained cells with the program dftd4 found no sharp step in D4."]}, "run_times": {"this_calculation": ["Our DFT code, r²SCAN+D4 relaxation in a fixed cell for the elastic constants, 6 runs (12 atoms, 144 k-points): from 19 s to 62 s (both of those: 6 steps) on 16 vCPUs (Intel Xeon), summing to 3.5 min.", "Our DFT code, r²SCAN+D4 relaxation in a fixed cell for the elastic constants (12 atoms, 144 k-points, 2 steps): 60 s on 4 vCPUs (Intel Xeon).", "dftd4, D4 dispersion coefficients under strain (12 atoms): 1 s on 4 vCPUs (AMD EPYC).", "Together these used 61 vCPU-minutes."]}}